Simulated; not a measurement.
{"formula": "Be2SiO4", "space_group": "R-3", "property": "relaxed structure and ground state", "method": {"name": "PBE+D3", "program": "dft", "in_general": "The crystal is relaxed with density functional theory in a plane-wave PAW code, using PBE+D3, with spin. That is PBE, a GGA functional, with the D3(BJ) correction for dispersion forces. DFT starts from a learned potential's guess (PET-MAD or PET-OMat) where that lies near the starting structure, and from the starting structure too where the guess goes far. A few collinear magnetic orders are tried wherever a moment survives, and the relaxation keeps the starting symmetry unless such an order lowers it. All this is at 0 K, for perfectly ordered crystals, without zero-point energy, spin–orbit coupling or a Hubbard U."}, "values": {"volume_Å3_per_atom": 8.87, "density_g_per_cm3": 2.95, "formation_energy_eV_per_atom": -2.792, "band_gap_eV": 5.95, "least_direct_gap_eV": 6.0, "magnetic_order": "none"}, "structure": {"cell": {"a": 12.494, "c": 8.265}, "sites": [["Be", "18f", 0.0159, 0.2101, 0.4156], ["Be", "18f", 0.0177, 0.2119, 0.0844], ["Si", "18f", 0.0162, 0.2117, 0.7499], ["O", "18f", 0.0004, 0.6676, 0.5834], ["O", "18f", 0.087, 0.2087, 0.5841], ["O", "18f", 0.0877, 0.2093, 0.2497], ["O", "18f", 0.0882, 0.2099, 0.9159]], "relaxed_in": "PBE+D3", "starting_structure": "a measured one from the Crystallography Open Database", "before_relaxation": {"space_group": "R-3", "cell": {"a": 12.472, "c": 8.251}, "sites": [["Be", "18f", 0.0159, 0.2102, 0.4156], ["Be", "18f", 0.0178, 0.2119, 0.0846], ["Si", "18f", 0.016, 0.2116, 0.7499], ["O", "18f", 0.0001, 0.6672, 0.5834], ["O", "18f", 0.0866, 0.2089, 0.5849], ["O", "18f", 0.0885, 0.2097, 0.2497], ["O", "18f", 0.0878, 0.2101, 0.915]]}}, "measured": ["Measured at an unlisted temperature: a = 12.472 Å and c = 8.251 Å (Downs and Gibbs, American Mineralogist 72, 769, 1987; COD 9001088). The relaxed volume is 0.5% larger. In the measured cell, the relaxed fractional coordinates put every atom within 0.01 Å of its measured place."], "notes_on_the_results": {"notes": ["Relaxed Be₂SiO₄: space group R-3, 42 atoms in the primitive cell, 8.87 Å³ per atom, 2.95 g/cm³", "Neighbours: Be1 and Be2 have 4 O at 1.63 to 1.66 Å [BeO₄ tetrahedron, angles 108 to 114°]. Si has 4 O (3 at 1.64 and 1 at 1.65 Å) [SiO₄ tetrahedron]. O1, O2, O3 and O4 have 2 Be at 1.63 to 1.66 Å and 1 Si at 1.64 to 1.65 Å. The shortest Be–Be distance is 2.74 Å, Be–Si 2.76 Å and Si–Si 3.72 Å.", "Formation energy: −2.792 eV per atom, from hcp Be (space group P6_3/mmc), Si (space group Fd-3m) and O₂ molecules.", "Magnetism: no moments survive from a start with parallel spins.", "Band gap (PBE+D3): 5.95 eV, indirect, from a point near k = (0, 0, 0.32) to Γ. At their nearest, the two edges' k-points lie 0.24 Å⁻¹ apart. The least direct gap is 6.00 eV, at Γ. Here k is in the reciprocal axes of the conventional cell."]}, "run_times": {"this_calculation": ["The learned potential PET-MAD, first guess at the structure, which DFT may not use (42 atoms): 22 s on 4 vCPUs (AMD EPYC).", "PBE+D3 single point (42 atoms, 3×3×3 k-mesh, spin-polarised): 8 s on 4 vCPUs (AMD EPYC).", "PBE+D3 single point (42 atoms, 5×5×5 k-mesh): 7 s on 16 vCPUs (AMD EPYC).", "PBE+D3 relaxation (42 atoms, 3×3×3 k-mesh, 6 steps): 7 s on 16 vCPUs (AMD EPYC).", "PBE+D3 single point with band energies (42 atoms, 3×3×3 k-mesh, bands at 51 k-points): 8 s on 16 vCPUs (AMD EPYC).", "PBE+D3 single point with band energies (42 atoms, 3×3×3 k-mesh, bands at 10 k-points): 6 s on 4 vCPUs (AMD EPYC).", "s-dftd3, D3 dispersion energies at several volumes (42 atoms): 2 s on 4 vCPUs (AMD EPYC).", "Together these used 8.4 vCPU-minutes."]}}